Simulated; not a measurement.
{"formula": "Fe2IrO6", "space_group": "Pnnm", "property": "Bader charges", "method": {"name": "r²SCAN+U (U = 2.5 eV on Fe), with Bader's analysis of the density", "program": "our DFT code", "known_error": "In our tests on over 100 crystals, our DFT code's and VASP's mean charges of an element differed by 0.01 e in the median, and by about 0.3 e at most, in perchlorates, where our DFT code's match a calculation with all the electrons."}, "notes": ["Sites are numbered by element in the order of the structure's list, and are given only where an element's atoms differ by 0.05 e or more.", "A range is over the atoms of one site, which the magnetic order or its distortion makes unlike.", "A Bader charge is not an oxidation state: in a salt it's usually smaller, and in an alloy it also counts how the atoms share the space.", "Our own script averages the atoms' charges, and gives any maximum of the density on a bond between two like atoms of a non-metal or metalloid to those atoms.", "The values leave out spin–orbit coupling.", "The remaining notes are on the crystal's structure and ground state.", "The magnetic orders were compared without spin–orbit coupling, which is strong on Ir, and can change which is lowest.", "r²SCAN+U can choose the wrong magnetic order, or give one to a crystal that really has none."], "caution": "The crystal's structure or ground state is in some doubt; see the notes after the results.", "structure": {"cell": {"a": 4.64, "b": 5.147, "c": 8.405}, "sites": [["Fe", "4e", 0, 0, 0.1925], ["Ir", "2c", 0, 0.5, 0], ["O", "4g", 0.1984, 0.1749, 0], ["O", "8h", 0.2302, 0.6612, 0.1643]], "relaxed_in": "r²SCAN+U (U = 2.5 eV on Fe)", "starting_structure": "a calculated one from the Alexandria database"}, "values": {"mean_charges_e": {"Fe": 1.96, "Ir": 2.26, "O": -1.03}, "charges_of_unlike_sites_e": {"O1": {"from": -1.01, "to": -0.94}, "O2": -1.06}, "mean_basin_volumes_Å3": {"Fe": 7.7, "Ir": 10.6, "O": 12.4}}, "ground_state": {"method": "r²SCAN+U", "program": "our DFT code", "energy_above_hull_meV_per_atom": 79, "magnetic_order": "antiferromagnetic"}, "notes_on_the_results": {"notes": ["The remaining notes are on the crystal's structure and ground state.", "Another structure of this formula, one built by analogy with a form of Co₂IrO₆, in space group P4_2/mnm, lies 54 meV per atom below the crystal.", "In its magnetic order, a distortion shifts atoms by up to 0.05 Å, which is averaged out in the structure that is given.", "The crystal has moments on Ir, which has no U, and in our tests on such compounds the gap in r²SCAN+U was typically a third of HSE06's."]}, "run_times": {"this_property": ["Our DFT code, r²SCAN+U single point with Bader charges (36 atoms, 384 k-points, spin-polarised): 4.9 min on 16 vCPUs (Intel Xeon)."]}}